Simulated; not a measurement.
{"material": "amorphous SiO₂/largely crystalline HfO₂ with an oxide layer of 75% Lu and 25% Ti", "family": "dipole layers between amorphous silica and largely crystalline hafnia", "design": {"dopant": "Lu", "codopant": "Ti", "share": 25}, "added_cations_1e14_per_cm2": {"Lu": 5.44, "Ti": 1.81}, "method": "Learned potentials made this structure. NEP89 quenched the two films, and PET-MAD relaxed them, and then, with every mass set to 25 u, melted the middle of the stack at 5000 K, held it at 3200 K for 4.5 ps, cooled it to 1400 K in 9 ps and then to 100 K, and relaxed it. r²SCAN at 500 eV (PAW, Γ point, dipole correction) then relaxed it for up to 12 steps, towards 0.12 eV/Å. Atoms tagged 0 stayed where the potentials put them, and those tagged 2 moved as one body. The undoped stacks' and crystalline oxides' values were calculated beforehand in the DFT code, with the same PAW files. A threshold shift is the vacuum step of a blank, which is the same stack with a layer of HfO₂, less this stack's.", "check_against_measurements": "This method missed its check: for six elements, differences between mean shifts were 0.32 V off, where 0.25 was allowed and predicting no change gives 0.44. That supports a large change's direction, and not its size. The other quantities are unchecked. No measured shift was compared for Lu. Measured with Ti alone, in other stacks: about +0.25 V for 1 nm of its oxide (Maeng et al., Applied Physics Letters 96, 082905, 2010).", "limits": "There is no silicon channel, gate metal or fixed charge, and the layer was put at the interface by hand. The potentials have no explicit long-range electrostatics. PET-MAD's energies favour large dipoles more than r²SCAN's do, so it probably exaggerates differences between layers. The slab's free faces can set its gap. The melt's height is fixed by an assumed volume for each oxide, which the added thickness mostly repeats.", "note": "This is one small glass. Its step scatters from glass to glass by 0.6 to 1.2 V, depending on the layer, so only the mean of many is a prediction. A state's shares are as the DFT code divides it among the atoms, and another division would give other shares.", "zero_of_the_shifts": "The blank only adds HfO₂ to HfO₂, which should shift nothing, yet its vacuum step lies 0.26 ± 0.05 V from that of the stack with no layer, for an unknown cause. So the zero of these shifts is unsure by about that much, and those from the blank were mostly more negative than the measured ones. This layer's mean shift is negative from the blank and positive from the stack with no layer, so the calculation doesn't show which way it moves a threshold.", "threshold_shift_of_all_cells_V": {"mean": -0.221, "standard_error": 0.071, "cells": 128, "mean_from_the_stack_with_no_layer": 0.044}, "r2SCAN": {"vacuum_step_hafnia_less_silica_eV": -1.387, "slab_gap_eV": 3.22, "highest_filled_state_shares": {"O": 0.92, "Si": 0.02, "Hf": 0.01, "Lu": 0.04, "Ti": 0.0}, "lowest_empty_state_shares": {"O": 0.19, "Si": 0.0, "Hf": 0.05, "Lu": 0.0, "Ti": 0.76}, "threshold_shift_V": -0.239, "largest_force_left_eV_per_angstrom": 0.112, "dopants": {"Lu": {"effective_coordination_number": 4.83, "oxygen_bond_angstrom": 2.18, "share_of_its_oxygens_on_Si": 0.59, "share_of_its_oxygens_on_Hf": 0.37}, "Ti": {"effective_coordination_number": 4.93, "oxygen_bond_angstrom": 1.913, "share_of_its_oxygens_on_Si": 0.0, "share_of_its_oxygens_on_Hf": 0.8}}, "Si_O_Si_bridges": 39, "oxygens_on_one_Si": 18, "O_O_bonds": 0}, "structure_from_the_learned_potentials": {"cell_angstrom": [10.5, 10.5, 29.0], "elements": "O Si O O O O O O O O O O O Si Si Si O O Si Si O O O O Si Si O Si Si O Si O Si O O O O Si O Si Si O O O Si O O O O O Si O O O O O O O Si O Si O Si O O Si Si Si Si O O O O Hf O O O Hf O O O Hf O O Hf O O Hf Hf O O Hf O O O O Hf O O O O Hf Hf O Hf O Hf Hf O Hf O O O Hf O O Hf O O Hf O O O Hf Hf O Hf O O O O Hf Hf O O Hf O O O O O Hf O O Lu O Lu O O Lu O Ti O O Lu O Lu Ti O O O O Lu O O", "tags": "100110001110111100110010000011100110110001111101011010011110000111001100121121222111221122211111122121222221211212221121221121112212211221112221111111111111111111111", "positions_angstrom": [[9.074, 9.659, 18.065], [8.002, 7.991, 6.177], [7.133, 3.147, 7.548], [7.919, 6.498, 9.572], [0.269, 5.27, 12.877], [8.863, 3.274, 5.64], [6.727, 7.056, 5.79], [1.797, 2.548, 8.627], [0.171, 8.038, 12.543], [4.542, 4.863, 12.721], [1.687, 6.455, 10.964], [3.029, 1.208, 6.713], [9.402, 10.244, 12.186], [7.553, 6.696, 13.696], [2.3, 0.424, 16.816], [4.136, 4.025, 14.154], [7.755, 9.486, 5.516], [6.931, 1.698, 5.291], [4.605, 4.307, 11.168], [5.226, 8.635, 14.751], [6.109, 5.636, 7.923], [7.339, 0.576, 7.652], [0.602, 4.317, 9.782], [2.779, 5.827, 8.529], [5.842, 5.8, 6.336], [6.678, 1.872, 8.418], [9.803, 2.257, 8.096], [6.895, 0.259, 6.093], [4.742, 9.224, 9.738], [2.306, 6.962, 13.508], [1.044, 6.581, 12.49], [10.271, 7.116, 8.308], [10.006, 3.238, 6.778], [0.902, 0.973, 13.158], [5.056, 2.78, 11.068], [5.298, 10.439, 6.095], [5.506, 5.531, 10.487], [6.046, 1.443, 11.101], [10.113, 4.796, 7.223], [2.876, 5.554, 6.929], [8.895, 7.682, 8.967], [7.136, 1.911, 9.948], [6.687, 1.454, 12.547], [3.71, 8.518, 10.715], [9.28, 8.648, 11.836], [9.393, 2.489, 12.948], [8.03, 8.326, 7.762], [3.114, 4.336, 10.587], [1.516, 6.285, 6.344], [5.58, 1.868, 17.913], [10.147, 1.258, 12.182], [4.183, 9.732, 8.261], [5.431, 0.026, 10.525], [0.881, 2.665, 6.128], [4.234, 6.1, 6.205], [9.289, 8.601, 10.225], [4.213, 8.09, 15.968], [7.429, 5.16, 13.256], [1.976, 5.242, 9.887], [3.01, 3.944, 6.736], [10.464, 6.344, 6.884], [6.355, 4.455, 5.521], [4.367, 0.51, 7.299], [2.309, 9.564, 17.837], [0.016, 1.775, 10.646], [6.302, 6.424, 9.338], [2.219, 2.569, 7.047], [7.271, 3.165, 5.935], [0.357, 2.711, 9.364], [5.799, 7.972, 9.405], [9.401, 7.14, 5.878], [5.075, 1.674, 8.201], [2.213, 1.643, 17.971], [9.247, 10.154, 23.281], [9.14, 0.118, 14.961], [7.494, 9.944, 19.959], [5.747, 8.69, 21.887], [9.352, 5.934, 19.503], [2.247, 0.913, 21.701], [2.248, 3.439, 21.889], [7.498, 0.947, 23.657], [0.295, 8.495, 18.143], [0.444, 4.651, 19.83], [5.632, 4.439, 18.032], [7.496, 7.572, 22.177], [3.995, 6.198, 23.648], [3.976, 7.335, 19.976], [2.614, 6.589, 15.718], [2.247, 10.156, 23.282], [3.998, 9.006, 23.708], [9.245, 0.908, 21.698], [5.788, 0.614, 19.563], [7.476, 1.99, 19.94], [9.345, 4.562, 17.694], [0.867, 0.293, 16.131], [7.569, 7.359, 20.074], [4.027, 3.328, 18.484], [3.997, 0.948, 23.652], [2.247, 8.688, 21.89], [8.543, 6.753, 14.989], [5.748, 6.164, 21.696], [2.173, 5.906, 19.452], [3.997, 2.323, 22.182], [9.247, 3.434, 21.892], [5.747, 4.907, 23.278], [7.494, 3.758, 23.707], [3.996, 7.574, 22.179], [0.462, 3.278, 18.28], [7.496, 9.006, 23.704], [4.26, 8.404, 18.192], [5.974, 9.688, 18.043], [0.498, 3.755, 23.707], [0.597, 6.403, 18.011], [5.748, 10.157, 23.281], [9.249, 8.685, 21.889], [0.494, 6.196, 23.657], [9.218, 0.577, 19.625], [3.951, 4.786, 19.864], [9.25, 6.157, 21.696], [2.254, 0.492, 19.708], [2.241, 6.162, 21.698], [3.998, 3.757, 23.707], [5.36, 3.044, 14.59], [9.921, 6.186, 16.295], [0.496, 7.568, 22.182], [1.02, 5.335, 15.478], [5.801, 5.842, 19.578], [3.975, 2.023, 20.036], [0.498, 9.005, 23.709], [7.496, 6.199, 23.649], [7.605, 4.844, 19.661], [2.247, 4.906, 23.28], [7.496, 2.32, 22.183], [0.494, 7.422, 20.053], [3.628, 0.625, 16.012], [0.497, 2.32, 22.181], [5.747, 3.44, 21.887], [0.586, 7.986, 16.034], [8.887, 7.286, 17.917], [0.527, 2.019, 19.98], [5.75, 0.914, 21.7], [9.247, 4.905, 23.281], [0.495, 0.945, 23.653], [4.247, 9.011, 13.54], [0.77, 3.512, 13.994], [0.069, 2.828, 15.949], [5.648, 1.167, 15.783], [2.784, 3.25, 13.882], [5.973, 7.254, 18.157], [0.368, 9.721, 14.342], [4.025, 9.992, 19.649], [9.39, 1.441, 16.095], [0.514, 9.985, 19.65], [2.996, 6.807, 17.726], [7.425, 3.092, 13.666], [9.33, 1.836, 18.023], [4.127, 7.37, 12.36], [7.465, 8.555, 18.606], [3.912, 5.221, 15.247], [8.101, 7.788, 12.532], [6.219, 9.763, 15.251], [2.257, 4.202, 18.041], [7.465, 3.292, 18.135], [7.717, 2.321, 15.852], [6.024, 7.307, 14.022]]}, "structure_after_r2SCAN": {"cell_angstrom": [10.5, 10.5, 29.0], "elements": "O Si O O O O O O O O O O O Si Si Si O O Si Si O O O O Si Si O Si Si O Si O Si O O O O Si O Si Si O O O Si O O O O O Si O O O O O O O Si O Si O Si O O Si Si Si Si O O O O Hf O O O Hf O O O Hf O O Hf O O Hf Hf O O Hf O O O O Hf O O O O Hf Hf O Hf O Hf Hf O Hf O O O Hf O O Hf O O Hf O O O Hf Hf O Hf O O O O Hf Hf O O Hf O O O O O Hf O O Lu O Lu O O Lu O Ti O O Lu O Lu Ti O O O O Lu O O", "tags": "100110001110111100110010000011100110110001111101011010011110000111001100121121222111221122211111122121222221211212221121221121112212211221112221111111111111111111111", "positions_angstrom": [[9.301, 9.827, 17.746], [8.002, 7.991, 6.177], [7.133, 3.147, 7.548], [7.92, 6.512, 9.589], [0.284, 5.35, 12.735], [8.863, 3.274, 5.64], [6.727, 7.056, 5.79], [1.797, 2.548, 8.627], [0.179, 8.105, 12.417], [4.587, 4.905, 12.648], [1.694, 6.526, 10.856], [3.029, 1.208, 6.713], [9.435, 10.328, 12.114], [7.575, 6.761, 13.488], [2.516, 0.573, 16.489], [4.23, 4.105, 14.087], [7.755, 9.486, 5.516], [6.931, 1.698, 5.291], [4.591, 4.315, 11.116], [5.308, 8.689, 14.48], [6.109, 5.636, 7.923], [7.339, 0.576, 7.652], [0.589, 4.347, 9.745], [2.779, 5.827, 8.529], [5.842, 5.8, 6.336], [6.678, 1.872, 8.418], [9.803, 2.257, 8.096], [6.895, 0.259, 6.093], [4.723, 9.246, 9.73], [2.329, 7.042, 13.365], [1.059, 6.667, 12.368], [10.271, 7.116, 8.308], [10.006, 3.238, 6.778], [1.015, 1.045, 12.998], [5.046, 2.793, 11.017], [5.298, 10.439, 6.095], [5.469, 5.543, 10.426], [6.026, 1.45, 11.092], [10.113, 4.796, 7.223], [2.876, 5.554, 6.929], [8.895, 7.682, 8.967], [7.134, 1.903, 9.949], [6.675, 1.5, 12.541], [3.606, 8.557, 10.608], [9.292, 8.749, 11.741], [9.48, 2.541, 12.92], [8.03, 8.326, 7.762], [3.072, 4.347, 10.604], [1.516, 6.285, 6.344], [5.779, 2.067, 17.578], [10.201, 1.315, 12.116], [4.183, 9.732, 8.261], [5.417, 0.033, 10.528], [0.881, 2.665, 6.128], [4.234, 6.1, 6.205], [9.298, 8.694, 10.139], [4.29, 8.21, 15.707], [7.484, 5.257, 12.96], [1.965, 5.257, 9.856], [3.01, 3.944, 6.736], [10.464, 6.344, 6.884], [6.355, 4.455, 5.521], [4.367, 0.51, 7.299], [2.515, 9.74, 17.535], [0.011, 1.823, 10.594], [6.307, 6.444, 9.324], [2.219, 2.569, 7.047], [7.271, 3.165, 5.935], [0.353, 2.747, 9.328], [5.798, 7.986, 9.457], [9.401, 7.14, 5.878], [5.075, 1.674, 8.201], [2.453, 1.817, 17.607], [9.473, 10.359, 22.929], [9.284, 0.121, 14.832], [7.694, 10.134, 19.609], [5.973, 8.895, 21.536], [9.536, 6.106, 19.181], [2.473, 1.118, 21.349], [2.474, 3.643, 21.537], [7.724, 1.152, 23.305], [0.518, 8.663, 17.832], [0.616, 4.82, 19.486], [5.837, 4.657, 17.693], [7.722, 7.777, 21.825], [4.222, 6.403, 23.296], [4.276, 7.537, 19.662], [2.67, 6.701, 15.551], [2.474, 10.36, 22.93], [4.224, 9.211, 23.356], [9.471, 1.112, 21.346], [5.99, 0.822, 19.221], [7.684, 2.183, 19.606], [9.511, 4.726, 17.351], [1.069, 0.415, 15.847], [7.774, 7.558, 19.727], [4.239, 3.538, 18.127], [4.224, 1.153, 23.3], [2.474, 8.893, 21.538], [8.575, 6.799, 14.766], [5.974, 6.369, 21.344], [2.346, 6.044, 19.152], [4.223, 2.528, 21.83], [9.473, 3.638, 21.54], [5.973, 5.112, 22.926], [7.72, 3.962, 23.355], [4.222, 7.779, 21.827], [0.661, 3.44, 17.911], [7.722, 9.211, 23.352], [4.46, 8.605, 17.882], [6.185, 9.922, 17.672], [0.724, 3.96, 23.355], [0.772, 6.557, 17.682], [5.974, 10.361, 22.929], [9.475, 8.89, 21.537], [0.72, 6.401, 23.305], [9.435, 0.737, 19.298], [4.158, 4.976, 19.523], [9.477, 6.362, 21.344], [2.462, 0.689, 19.365], [2.468, 6.367, 21.346], [4.224, 3.962, 23.355], [5.494, 3.183, 14.518], [10.024, 6.318, 16.02], [0.723, 7.773, 21.83], [1.116, 5.405, 15.257], [5.994, 6.055, 19.228], [4.194, 2.231, 19.686], [0.724, 9.209, 23.357], [7.723, 6.404, 23.297], [7.8, 5.038, 19.329], [2.473, 5.111, 22.928], [7.722, 2.525, 21.831], [0.717, 7.599, 19.712], [3.849, 0.696, 15.68], [0.724, 2.525, 21.829], [5.973, 3.645, 21.535], [0.784, 8.1, 15.728], [9.086, 7.468, 17.595], [0.763, 2.197, 19.62], [5.976, 1.119, 21.348], [9.473, 5.11, 22.929], [0.721, 1.15, 23.301], [4.335, 9.052, 13.265], [0.894, 3.606, 13.822], [0.3, 2.92, 15.756], [5.879, 1.185, 15.506], [2.904, 3.284, 13.819], [6.19, 7.47, 17.8], [0.52, 9.761, 14.14], [4.243, 10.194, 19.316], [9.56, 1.547, 15.82], [0.732, 10.162, 19.332], [3.14, 7.034, 17.519], [7.495, 3.23, 13.485], [9.509, 1.991, 17.715], [4.146, 7.356, 12.173], [7.668, 8.753, 18.256], [3.982, 5.311, 15.151], [8.09, 7.909, 12.391], [6.373, 9.763, 14.925], [2.447, 4.385, 17.718], [7.65, 3.471, 17.799], [7.91, 2.457, 15.585], [6.043, 7.298, 13.834]]}, "run_times": ["melt and quench of 2 cells with the learned potential PET-MAD, 64 runs (165 atoms): 2,186 to 5,502 s each on 4 vCPUs (AMD EPYC, Intel Xeon).", "r²SCAN relaxation, 128 runs (165 atoms): 105 to 862 s each on 16 vCPUs (AMD EPYC, Intel Xeon).", "HSE06 single point, 4 runs (165 atoms): 472 to 562 s each on 16 vCPUs (AMD EPYC)."]}